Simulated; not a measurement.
{"formula": "LiMn(PO4)F", "space_group": "P-1", "property": "band gap", "method": {"name": "HSE06, without phonons or spin–orbit coupling", "program": "dft", "known_error": "In our tests on 44 magnetic insulators of 3d metals, HSE06 missed the measured gap, mostly an edge of absorption, by 0.7 eV on average, and was usually too wide."}, "notes": ["Whether the gap is direct is judged in the zone of the magnetic cell, which is twice as large as the crystal's primitive cell and folds its bands.", "Excitations within a partly filled d shell can absorb light far below this gap.", "The remaining notes are on the crystal's structure and ground state.", "r²SCAN+U can choose the wrong magnetic order, or give one to a crystal that really has none."], "caution": "The crystal's structure or ground state is in some doubt; see the notes after the results.", "values": {"band_gap_eV": 3.12, "gap_type": "indirect, but nearly direct", "least_direct_gap_eV": 3.14, "sizes_of_the_largest_moments_within_atomic_spheres_μB": {"Mn": 3.37}}, "structure": {"cell": {"a": 5.151, "b": 5.255, "c": 7.22, "alpha": 110.08, "beta": 102.8, "gamma": 100.12}, "sites": [["Li", "2i", 0.0831, 0.438, 0.8145], ["Mn", "1a", 0, 0, 0], ["Mn", "1h", 0.5, 0.5, 0.5], ["P", "2i", 0.4493, 0.1259, 0.7649], ["O", "2i", 0.2383, 0.7648, 0.1237], ["O", "2i", 0.2953, 0.1698, 0.9304], ["O", "2i", 0.3475, 0.3156, 0.657], ["O", "2i", 0.363, 0.8179, 0.6141], ["F", "2i", 0.1107, 0.3206, 0.257]], "relaxed_in": "r²SCAN+U (U = 1.7 eV on Mn)", "starting_structure": "a calculated one from the Materials Project"}, "ground_state": {"method": "r²SCAN+U", "program": "dft", "energy_above_hull_meV_per_atom": 6, "band_gap_eV": 1.53, "magnetic_order": "antiferromagnetic"}, "notes_on_the_results": {"notes": ["The remaining notes are on the crystal's structure and ground state.", "Learned potentials relaxed some other structures of this formula and put them higher, and DFT didn't calculate them, so one may still be lower."]}, "run_times": {"this_property": ["HSE06 single point with band energies (32 atoms, 24 k-points, bands at 5 k-points, spin-polarised): 94 s on 16 vCPUs (Intel Xeon)."]}}